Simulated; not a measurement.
{"formula": "MnGa2TeO8", "space_group": "Cmmm", "property": "electric field gradients and quadrupole couplings", "method": {"name": "r²SCAN+U (U = 1.7 eV on Mn)", "program": "dft", "known_error": "In our tests on 74 crystals, none a known magnet or with a U, 83 quadrupole couplings lay typically 10% from the measured ones, but small ones can be far off, and in four salts with nearly degenerate d orbitals Fe's Mössbauer splittings were mostly 1.6 to 3 times too large."}, "notes": ["The gradients are for atoms at rest. Vzz is the tensor's principal value of largest size. A coupling is the size of eQVzz/h, for the isotope's tabulated quadrupole moment Q (Stone, IAEA, INDC(NDS)-0833, 2021). A site's number counts its element's sites in the structure's order.", "Spin–orbit coupling is left out, which can move the gradients at and beside Te. In our tests it moved some heavy elements' by next to nothing, and Bi's in Bi₂Se₃ by over half.", "The gradients are those of the magnetic state, whose order, uneven filling of the orbitals or slight distortion can give a site a gradient or an asymmetry that the structure's symmetry forbids. Where it makes a site's atoms differ, the largest is given. An NQR line leaves out the hyperfine field of that order, which would split it.", "The remaining notes are on the crystal's structure and ground state.", "In our tests on oxides, the gap in r²SCAN with a U missed measured ones by 0.5 eV on average, and was about as often too wide as too narrow.", "r²SCAN+U can choose the wrong magnetic order, or give one to a crystal that really has none."], "caution": "Some of these results are doubtful; see the notes after them.", "values": {"sites": {"Mn": {"Vzz_1e21_V_per_m2": -7.26, "asymmetry": 0.26, "isotope": "55Mn", "quadrupole_coupling_size_MHz": 57.9, "highest_NQR_line_MHz": 17.2}, "Ga": {"Vzz_1e21_V_per_m2": 7.24, "asymmetry": 0.28, "Vzz_axis": "along b (towards a neighbouring O)", "isotope": "69Ga", "quadrupole_coupling_size_MHz": 29.9, "highest_NQR_line_MHz": 15.2}, "Te": {"Vzz_1e21_V_per_m2": 4.34, "asymmetry": 0.29}, "O1": {"Vzz_1e21_V_per_m2": -10.4, "asymmetry": 0.62, "isotope": "17O", "quadrupole_coupling_size_MHz": 6.42, "highest_NQR_line_MHz": 1.81}, "O2": {"Vzz_1e21_V_per_m2": 11.3, "asymmetry": 0.93, "isotope": "17O", "quadrupole_coupling_size_MHz": 6.97, "highest_NQR_line_MHz": 1.87}, "O3": {"Vzz_1e21_V_per_m2": -13.6, "asymmetry": 0.53, "isotope": "17O", "quadrupole_coupling_size_MHz": 8.4, "highest_NQR_line_MHz": 2.4}}}, "structure": {"cell": {"a": 6.274, "b": 6.585, "c": 5.929}, "sites": [["Mn", "2a", 0, 0, 0], ["Ga", "4l", 0, 0.5, 0.2403], ["Te", "2d", 0, 0, 0.5], ["O", "4g", 0.2985, 0, 0], ["O", "4h", 0.3054, 0, 0.5], ["O", "8n", 0, 0.1883, 0.2505]], "relaxed_in": "r²SCAN+U (U = 1.7 eV on Mn)", "starting_structure": "a calculated one from the Alexandria database"}, "ground_state": {"method": "r²SCAN+U", "program": "dft", "energy_above_hull_meV_per_atom": 32, "magnetic_order": "antiferromagnetic"}, "notes_on_the_results": {"notes": ["By Löwdin's projections, Ga's p orbital along the axis of Vzz holds 0.43 electrons, and the two across it 0.43 each on average. These counts move charge from anions to cations, so they compare only between sites with like neighbours, and to about 0.03 electron. In our tests an imbalance of under 0.2 electron followed the gradient poorly.", "Where the asymmetry is near 1, Vzz's sign and axis say little."]}, "run_times": {"this_property": ["r²SCAN+U single point with electric field gradients (24 atoms, 144 k-points, spin-polarised): 23 s on 16 vCPUs (AMD EPYC).", "r²SCAN+U single point (24 atoms, 144 k-points, spin-polarised): 28 s on 16 vCPUs (AMD EPYC).", "Together these used 14 vCPU-minutes."]}}